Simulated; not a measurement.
{"formula": "CdHfTeO6", "space_group": "P-31c", "property": "band gap", "method": {"name": "HSE06, without phonons or spin–orbit coupling, but for the values that name the coupling", "program": "dft", "known_error": "In our tests on 31 oxides and halides of Zn, Cd, Ga, In, Ge, Sn or Sb, HSE06's gap was nearly always narrower than the measured one, by 0.55 eV on average."}, "notes": ["The change that spin–orbit coupling makes to the gap is from HSE06 made self-consistent with it."], "values": {"band_gap_eV": 3.94, "gap_type": "indirect", "valence_top_at": "M", "conduction_bottom_at": "Γ", "least_direct_gap_eV": 4.22, "least_direct_gap_at": "Γ", "band_gap_with_spin_orbit_eV": 3.94, "least_direct_gap_with_spin_orbit_eV": 4.21}, "structure": {"cell": {"a": 5.35, "c": 9.468}, "sites": [["Cd", "2b", 0, 0, 0], ["Hf", "2c", "1/3", "2/3", 0.25], ["Te", "2d", "2/3", "1/3", 0.25], ["O", "12i", 0.0221, 0.3765, 0.6377]], "relaxed_in": "r²SCAN", "starting_structure": "a calculated one from the Alexandria database"}, "ground_state": {"method": "r²SCAN", "program": "dft", "energy_above_hull_meV_per_atom": 45, "band_gap_eV": 2.84, "band_gap_with_spin_orbit_eV": 2.85, "magnetic_order": "none"}, "notes_on_the_results": {"notes": ["The remaining notes are on the crystal's structure and ground state.", "The crystal lies 45 meV per atom above another structure of this formula, one from our own calculations in space group P321."]}, "run_times": {"this_property": ["HSE06 single point with band energies, 2 runs (18 atoms): 17 s (18 k-points, bands at 1 k-point) and 27 s (48 k-points, bands at 2 k-points) on 16 vCPUs (Intel Xeon).", "HSE06+SOC single point with band energies (18 atoms, 18 k-points, bands at 1 k-point): 78 s on 32 vCPUs (Intel Xeon).", "Together these used 53 vCPU-minutes."]}}